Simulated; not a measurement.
{"material": "amorphous Y₀.₇Hf₀.₃O₁.₆₅ on InGaAs₂", "family": "amorphous insulators on silicon, germanium and other cubic channels", "design": {"channel": "InGaAs2", "host": "Y", "guest": "Hf", "share": 0.3, "nitrogen": 0}, "what": "one cell of amorphous Y₀.₇Hf₀.₃O₁.₆₅", "formula": "Hf11Y26O61", "method": "Quenched from the melt with the learned potential PET-MAD, which also gave the vibrations, and relaxed with its cell in r²SCAN (our DFT code). The gap with vibrations is from one snapshot, so its difference from the gap at rest is noisy. A gap is at Γ. It passes over one filled level for every 20 anions, and up to as many empty ones that are spread over fewer than ten atoms. The optical permittivity is from r²SCAN in VASP.", "check_against_measurements": {"summary": "This method failed its check, against internal photoemission from one group on 12 channels and photoemission from seven groups on silicon. Between channels, a change in the insulator's conduction edge over the channel's valence edge was 0.68 eV off (root mean square), where 0.5 was allowed and predicting no change gives 0.70. A change of insulator was 0.69 eV off for electrons, against 0.64, and 0.87 for holes, against 0.92. Without silica, both were about twice as far off as predicting no change. Against internal photoemission, the conduction edges of insulators other than silica lay 0.5 eV too low on silicon, on average, and 0.5 eV too high on germanium. Barriers for holes were 0.7 eV too high on average, and Al₂O₃'s and HfO₂'s on silicon 0.9 to 2.3 eV too high. Nine of the alloy channels weren't compared, SiGe among them. The channel's gap, which the barrier for electrons subtracts, is unchecked, as are the density, the permittivity and the bonds.", "properties": {}}, "caveats": ["By our own rule, a cell is partly crystallised if its cations' strongest Bragg peak is over half a perfect crystal's. Glassy ones have 0.15 to 0.4 of it, and some lie between.", "The hybrid's gaps of these glasses can miss those of real films by about 2 eV either way. Silica's is 9.9 eV against a measured 8.9 (Afanas'ev and Stesmans, 2000)."], "quench_ps": 13.8, "partly_crystallised": false, "density_g_cm3": 6.019, "optical_permittivity_zz": 3.782, "gap_ev": {"r2scan": 4.559, "hse06": 5.565, "dielectric_dependent_pbe0": 6.439, "dielectric_dependent_pbe0_with_vibrations": 6.005}, "cations": {"Hf": {"anions_around": 6.0, "median_bond_angstrom": 2.09}, "Y": {"anions_around": 6.192, "median_bond_angstrom": 2.274}}, "largest_force_left_ev_angstrom": 0.033, "structure_from_learned_potential": {"lattice_angstrom": [[11.296, 0.0, 0.0], [0.0, 11.296, 0.0], [0.0, 0.0, 11.296]], "sites_fractional": [["Hf", 0.6102, 0.5082, 0.3702], ["O", 0.7761, 0.877, 0.6035], ["O", 0.6018, 0.1235, 0.162], ["Y", 0.2294, 0.6504, 0.7823], ["Hf", 0.3358, 0.9622, 0.7671], ["Y", 0.3889, 0.3136, 0.2999], ["Y", 0.0229, 0.0583, 0.6904], ["Y", 0.826, 0.8586, 0.1764], ["O", 0.2511, 0.8373, 0.8568], ["O", 0.1719, 0.481, 0.4512], ["O", 0.1895, 0.621, 0.9712], ["Y", 0.3283, 0.0858, 0.5227], ["O", 0.8553, 0.5034, 0.9828], ["O", 0.1764, 0.4816, 0.7098], ["O", 0.468, 0.084, 0.6899], ["Y", 0.1206, 0.0586, 0.2711], ["Y", 0.0389, 0.5071, 0.591], ["O", 0.362, 0.2826, 0.6216], ["Hf", 0.929, 0.7767, 0.6302], ["Y", 0.52, 0.5207, 0.8303], ["O", 0.6924, 0.9275, 0.832], ["O", 0.2145, 0.219, 0.3146], ["O", 0.8961, 0.6251, 0.5194], ["O", 0.3999, 0.2671, 0.1105], ["Y", 0.5012, 0.7952, 0.1724], ["Hf", 0.8367, 0.2652, 0.4888], ["O", 0.0954, 0.73, 0.365], ["O", 0.3023, 0.7028, 0.1813], ["Y", 0.3836, 0.074, 0.0792], ["Hf", 0.6308, 0.9842, 0.6568], ["Hf", 0.5702, 0.035, 0.3265], ["O", 0.3156, 0.6914, 0.4504], ["Y", 0.8427, 0.7823, 0.8874], ["O", 0.5014, 0.9283, 0.0034], ["Hf", 0.5776, 0.3007, 0.0774], ["Hf", 0.1788, 0.8223, 0.4967], ["O", 0.9336, 0.0067, 0.269], ["Y", 0.7145, 0.5703, 0.109], ["O", 0.8759, 0.6765, 0.1593], ["O", 0.1912, 0.9932, 0.1032], ["Y", 0.9298, 0.316, 0.9622], ["O", 0.5624, 0.6254, 0.2385], ["O", 0.7353, 0.1231, 0.3772], ["O", 0.9194, 0.2941, 0.3353], ["O", 0.5371, 0.1983, 0.9272], ["Y", 0.3226, 0.4657, 0.5781], ["Y", 0.4725, 0.7502, 0.5616], ["O", 0.6527, 0.8942, 0.2548], ["O", 0.1081, 0.7086, 0.6306], ["O", 0.4945, 0.8573, 0.7366], ["O", 0.8316, 0.0089, 0.0478], ["O", 0.2139, 0.0702, 0.6827], ["Y", 0.7422, 0.5313, 0.638], ["O", 0.4701, 0.1672, 0.4131], ["Y", 0.3771, 0.2428, 0.8168], ["Y", 0.013, 0.5837, 0.0532], ["O", 0.0081, 0.8148, 0.0165], ["O", 0.2748, 0.4593, 0.2249], ["O", 0.7573, 0.2586, 0.0426], ["O", 0.5811, 0.3731, 0.2414], ["O", 0.6937, 0.3794, 0.4818], ["O", 0.5554, 0.9391, 0.4964], ["O", 0.5723, 0.4655, 0.0133], ["O", 0.3117, 0.0831, 0.8992], ["O", 0.9409, 0.1307, 0.5362], ["Y", 0.5568, 0.272, 0.5722], ["O", 0.9874, 0.1573, 0.8558], ["Hf", 0.2206, 0.6075, 0.3192], ["Hf", 0.5633, 0.7913, 0.8901], ["O", 0.2134, 0.9748, 0.4115], ["Y", 0.8262, 0.1655, 0.2057], ["O", 0.3978, 0.6142, 0.69], ["Y", 0.0885, 0.3512, 0.235], ["O", 0.361, 0.4243, 0.8843], ["O", 0.0058, 0.1868, 0.1193], ["O", 0.9557, 0.8922, 0.7764], ["Y", 0.6618, 0.0577, 0.9735], ["O", 0.3168, 0.8819, 0.5993], ["O", 0.7777, 0.5299, 0.3025], ["Y", 0.3427, 0.5204, 0.0517], ["O", 0.0208, 0.9062, 0.5413], ["O", 0.6009, 0.408, 0.7057], ["O", 0.6531, 0.6641, 0.801], ["O", 0.4562, 0.4327, 0.4398], ["O", 0.8894, 0.6525, 0.752], ["O", 0.8555, 0.8007, 0.3601], ["O", 0.0727, 0.4028, 0.0493], ["Hf", 0.9148, 0.6405, 0.3357], ["O", 0.6158, 0.6202, 0.5144], ["O", 0.7001, 0.1398, 0.614], ["Y", 0.0161, 0.0299, 0.9949], ["O", 0.8925, 0.3831, 0.6118], ["O", 0.0518, 0.5469, 0.2468], ["Y", 0.206, 0.8054, 0.0405], ["O", 0.69, 0.7634, 0.0304], ["O", 0.4476, 0.6784, 0.9656], ["Y", 0.8515, 0.9745, 0.446], ["O", 0.4258, 0.9666, 0.2434]]}, "structure_after_r2scan": {"lattice_angstrom": [[11.2, -0.06, -0.043], [-0.06, 11.291, -0.197], [-0.043, -0.197, 11.46]], "sites_fractional": [["Hf", 0.6109, 0.5112, 0.3677], ["O", 0.7782, 0.8868, 0.6024], ["O", 0.5903, 0.127, 0.1645], ["Y", 0.221, 0.6464, 0.779], ["Hf", 0.3382, 0.9546, 0.772], ["Y", 0.3932, 0.3122, 0.2957], ["Y", 0.0336, 0.0702, 0.6922], ["Y", 0.8277, 0.8617, 0.1784], ["O", 0.2488, 0.832, 0.8536], ["O", 0.1673, 0.4741, 0.4438], ["O", 0.1837, 0.6149, 0.9646], ["Y", 0.3494, 0.0711, 0.5285], ["O", 0.8623, 0.4889, 0.001], ["O", 0.1669, 0.478, 0.6995], ["O", 0.473, 0.0811, 0.6987], ["Y", 0.133, 0.0493, 0.2742], ["Y", 0.0342, 0.5111, 0.5783], ["O", 0.3635, 0.2745, 0.6142], ["Hf", 0.9281, 0.7843, 0.6373], ["Y", 0.5102, 0.5183, 0.8366], ["O", 0.6949, 0.9339, 0.8304], ["O", 0.2166, 0.2173, 0.3025], ["O", 0.8904, 0.6357, 0.5217], ["O", 0.3929, 0.2792, 0.101], ["Y", 0.4941, 0.7881, 0.1652], ["Hf", 0.8345, 0.2673, 0.4941], ["O", 0.091, 0.7278, 0.3724], ["O", 0.2927, 0.7097, 0.1882], ["Y", 0.3876, 0.0764, 0.0757], ["Hf", 0.6327, 0.99, 0.6564], ["Hf", 0.5675, 0.035, 0.3204], ["O", 0.3134, 0.6899, 0.4532], ["Y", 0.8524, 0.8087, 0.8955], ["O", 0.502, 0.9285, 0.0002], ["Hf", 0.5779, 0.3033, 0.0716], ["Hf", 0.177, 0.8218, 0.5019], ["O", 0.9394, 0.0118, 0.2709], ["Y", 0.7144, 0.5721, 0.1114], ["O", 0.8767, 0.6802, 0.1643], ["O", 0.1937, 0.9902, 0.1014], ["Y", 0.9367, 0.3092, 0.9743], ["O", 0.5665, 0.6303, 0.2404], ["O", 0.7366, 0.121, 0.3756], ["O", 0.9201, 0.2953, 0.3436], ["O", 0.5314, 0.1889, 0.932], ["Y", 0.317, 0.4556, 0.5752], ["Y", 0.47, 0.7423, 0.571], ["O", 0.6505, 0.896, 0.2442], ["O", 0.1036, 0.7097, 0.6313], ["O", 0.4965, 0.8567, 0.7378], ["O", 0.8415, 0.9971, 0.039], ["O", 0.2273, 0.076, 0.6881], ["Y", 0.7339, 0.5412, 0.6415], ["O", 0.4707, 0.1681, 0.4084], ["Y", 0.3735, 0.2266, 0.8052], ["Y", 0.0121, 0.5884, 0.0593], ["O", 0.0153, 0.8105, 0.0173], ["O", 0.2756, 0.4572, 0.232], ["O", 0.7567, 0.245, 0.0449], ["O", 0.5814, 0.3775, 0.2351], ["O", 0.6931, 0.3832, 0.4765], ["O", 0.5445, 0.9488, 0.4991], ["O", 0.5903, 0.4588, 0.0011], ["O", 0.3055, 0.0771, 0.9024], ["O", 0.9453, 0.1388, 0.5415], ["Y", 0.5574, 0.2799, 0.5656], ["O", 0.9999, 0.1624, 0.8616], ["Hf", 0.2217, 0.6102, 0.3172], ["Hf", 0.5679, 0.7896, 0.8877], ["O", 0.2175, 0.9717, 0.4188], ["Y", 0.8302, 0.168, 0.2119], ["O", 0.3885, 0.6072, 0.6889], ["Y", 0.0888, 0.3521, 0.2493], ["O", 0.3535, 0.4075, 0.871], ["O", 0.0041, 0.1937, 0.1203], ["O", 0.967, 0.9095, 0.7819], ["Y", 0.6642, 0.0571, 0.9787], ["O", 0.3156, 0.8774, 0.6064], ["O", 0.7785, 0.5314, 0.3015], ["Y", 0.2844, 0.4605, 0.0386], ["O", 0.0229, 0.9111, 0.5485], ["O", 0.5955, 0.4134, 0.703], ["O", 0.6377, 0.6595, 0.7858], ["O", 0.4564, 0.4318, 0.4393], ["O", 0.8813, 0.6716, 0.7596], ["O", 0.8531, 0.8076, 0.3597], ["O", 0.0977, 0.4035, 0.0536], ["Hf", 0.913, 0.6477, 0.3388], ["O", 0.6141, 0.6234, 0.5124], ["O", 0.7007, 0.1458, 0.6094], ["Y", 0.0296, 0.0307, 0.9919], ["O", 0.8867, 0.3929, 0.6119], ["O", 0.0498, 0.5484, 0.2465], ["Y", 0.215, 0.7992, 0.0362], ["O", 0.6976, 0.7613, 0.0218], ["O", 0.4506, 0.685, 0.9655], ["Y", 0.8573, 0.9802, 0.4492], ["O", 0.4206, 0.9652, 0.2379]]}, "run_times": ["r²SCAN and HSE06 on the channel's crystal in our DFT code (8 atoms): 279 s on 16 vCPUs (AMD EPYC).", "melt, quench and vibrations of the glass with PET-MAD, 6 runs (98 atoms): 1,055 to 2,148 s each on 4 vCPUs (AMD EPYC, Intel Xeon).", "r²SCAN relaxation of the glass in our DFT code, 6 runs (98 atoms): 150 to 453 s each on 16 vCPUs (AMD EPYC, Intel Xeon).", "levels of the glass in our DFT code, once with HSE06 and twice with dielectric-dependent PBE0, 6 runs (98 atoms): 297 to 705 s each on 16 vCPUs (AMD EPYC, Intel Xeon).", "melt and quench of the insulator on the channel with PET-MAD, 10 runs (235 atoms): 661 to 1,618 s each on 16 vCPUs (AMD EPYC, Intel Xeon).", "r²SCAN relaxation of the stack in our DFT code, 10 runs (235 atoms): 363 to 950 s each on 16 vCPUs (AMD EPYC, Intel Xeon)."]}